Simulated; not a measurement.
{"formula": "Cs8HI4Br3", "space_group": "R-3m", "property": "relaxed structure and formation energy", "method": {"name": "r²SCAN+rVV10", "program": "dft"}, "notes": ["A learned potential took the relaxation's first steps, and DFT finished it. No distortion of lower symmetry was looked for, except any that an order of spins or orbitals brings, so the crystal may be unstable against one.", "The values with spin–orbit coupling rest on a further run, with no atom moved. All the others leave it out.", "The hull is built from a list of measured and predicted phases of these elements, in the same method. Most of those were relaxed by a learned potential and then loosely by DFT, which in a few left the potential's cell as it was.", "A label such as Cs1 counts that element's sites, in the structure's order.", "The formation energy is relative to bcc Cs, H₂ molecules, solid I₂ and solid Br₂.", "Our list of phases has no other structure of this formula, so none was compared.", "The gap in r²SCAN+rVV10 is typically 20 to 30% too narrow, by our tests."], "caution": "Some of these results are doubtful; see the notes after them.", "structure": {"cell": {"a": 10.413, "c": 25.588}, "sites": [["Cs", "6c", 0, 0, 0.2562], ["Cs", "18h", 0.1609, 0.8391, 0.0745], ["H", "3a", 0, 0, 0], ["I", "3b", 0, 0, 0.5], ["I", "9d", 0.5, 0, 0.5], ["Br", "9e", 0.5, 0, 0]], "relaxed_in": "r²SCAN+rVV10", "before_relaxation": {"source": "a calculated one from the Alexandria database", "space_group": "R-3m", "cell": {"a": 10.633, "c": 26.253}, "sites": [["Cs", "6c", 0, 0, 0.2555], ["Cs", "18h", 0.1618, 0.8382, 0.0757], ["H", "3a", 0, 0, 0], ["I", "3b", 0, 0, 0.5], ["I", "9d", 0.5, 0, 0.5], ["Br", "9e", 0.5, 0, 0]]}}, "values": {"formation_energy_eV_per_atom": -1.656, "energy_above_hull_meV_per_atom": 55, "cohesive_energy_eV_per_atom": 2.83, "band_gap_eV": 3.33, "density_g_per_cm3": 3.76, "volume_Å3_per_atom": 50.06, "magnetic_order": "none", "formation_energy_with_spin_orbit_eV_per_atom": -1.649, "band_gap_with_spin_orbit_eV": 3.32, "dimensions_of_bonding": 3, "is_polar": false, "nearest_neighbours_Å": {"Cs–H": 3.47, "Cs–Br": 3.6, "Cs–I": 3.78}, "neighbours": {"Cs1": "3 Br at 3.60 Å and 3 I at 3.78 Å [CsBr₃I₃ octahedron]", "Cs2": "1 H at 3.47 Å, 2 Br at 3.61 Å and 3 I (2 at 3.78 and 1 at 3.90 Å) [CsHBr₂I₃ octahedron, uneven bonds, angles 85 to 95°]", "H": "6 Cs at 3.47 Å", "I1": "6 Cs at 3.90 Å", "I2": "6 Cs at 3.78 Å", "Br": "6 Cs (2 at 3.60 and 4 at 3.61 Å)"}, "lowest_mixture_of_other_formulas": [{"formula": "CsI", "space_group": "Pm-3m", "share_of_atoms": 0.5, "formation_energy_eV_per_atom": -1.802, "structure_is_from": "the Materials Project"}, {"formula": "CsBr", "space_group": "Pm-3m", "share_of_atoms": 0.375, "formation_energy_eV_per_atom": -2.06, "structure_is_from": "the Materials Project"}, {"formula": "CsH", "space_group": "Pm-3m", "share_of_atoms": 0.125, "formation_energy_eV_per_atom": -0.3, "structure_is_from": "the Materials Project"}], "energy_above_that_mixture_meV_per_atom": 55}, "notes_on_the_results": {"notes": ["The CsH in the mixture lies 7 meV per atom below a measured form, which is in space group Fm-3m (COD 9008622).", "No moments survive from a start with parallel spins.", "Whether the band gap is direct is left open, since the calculated cell is nearly 4 copies of a smaller one, whose bands it folds together."], "on_the_method": {"known_error": "On compounds with a large volume per atom in our tests, it missed measured formation enthalpies by 0.06 eV per atom and volumes by 1.7% on average. Its competing phases and elements may have used any of our builds. Put on one zero, their energies agreed within 0.13 meV per atom in nine of ten, but about one magnetic run in fifty ended in another state."}}, "run_times": {"relaxation_and_ground_state": ["The learned potential PET-MAD, first guess at the structure, which DFT may not use (16 atoms): 15 s on 4 vCPUs (AMD EPYC).", "r²SCAN+rVV10 single point, 2 runs (16 atoms): 17 s (2×2×2 k-mesh) and 46 s (16 k-points, spin-polarised) on 4 vCPUs (Intel Xeon).", "r²SCAN+rVV10 relaxation, 2 runs (16 atoms): 22 s (16 k-points, 6 steps) and 23 s (4×4×4 k-mesh, 2 steps) on 16 vCPUs (Intel Xeon).", "r²SCAN+rVV10 single point with band energies, 2 runs (16 atoms, 16 k-points): 8 s (bands at 11 k-points) and 13 s (bands at 13 k-points) on 16 vCPUs (Intel Xeon).", "r²SCAN+rVV10+SOC single point with band energies (16 atoms, 2×2×2 k-mesh, bands at 9 k-points): 23 s on 16 vCPUs (Intel Xeon).", "Together these used 29 vCPU-minutes."]}}